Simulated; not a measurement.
{"formula": "Tl2UO2Cl4", "space_group": "C2/m", "property": "band gap", "method": {"name": "HSE06, without phonons or spin–orbit coupling, but for the values that name the coupling", "program": "dft", "known_error": ""}, "notes": ["HSE06's band edges were sought on its k-mesh, at points where the ground state's bands lie at or near their edges, and where its own levels pointed to a narrower gap. So a place that symmetry doesn't fix is usually taken from those bands, and is only rough.", "The change that spin–orbit coupling makes to the gap is from HSE06 made self-consistent with it.", "In our tests on five halides of Tl or Pb, HSE06's gap with the coupling was 0.4 to 1.0 eV narrower than the measured one.", "Coordinates of k are in the reciprocal axes of the conventional cell."], "structure": {"cell": {"a": 11.145, "b": 7.411, "c": 5.449, "beta": 99.65}, "sites": [["Tl", "4i", 0.3347, 0, 0.6886], ["U", "2a", 0, 0, 0], ["O", "4i", 0.1239, 0, 0.2528], ["Cl", "8j", 0.1102, 0.2608, 0.7835]], "relaxed_in": "r²SCAN+rVV10", "starting_structure": "a calculated one, made by putting other elements into a structure from the Materials Project or the Crystallography Open Database and relaxing it with the learned potential PET-OMat"}, "values": {"band_gap_eV": 3.49, "gap_type": "indirect", "valence_top_at": "near k = (1, 0, −0.43)", "conduction_bottom_at": "zone-boundary point k = (0.5, 0.5, 0)", "least_direct_gap_eV": 3.53, "least_direct_gap_at": "zone-boundary point k = (0.5, 0.5, −0.5)", "band_gap_with_spin_orbit_eV": 3.19, "least_direct_gap_with_spin_orbit_eV": 3.23}, "ground_state": {"method": "r²SCAN+rVV10", "program": "dft", "energy_above_hull_meV_per_atom": 0, "band_gap_eV": 2.13, "band_gap_with_spin_orbit_eV": 1.89, "magnetic_order": "none"}, "notes_on_the_results": {"notes": ["A uranyl group also absorbs light from about 2.5 eV (Skrodzki et al., 2018, Sci. Rep. 8, 11629), by an excitation within the group, which a band gap leaves out."]}, "run_times": {"this_property": ["HSE06 single point with band energies, 2 runs (9 atoms): 32 s (3×3×3 k-mesh, bands at 3 k-points) and 64 s (50 k-points, bands at 5 k-points) on 16 vCPUs (AMD EPYC).", "HSE06+SOC single point with band energies (9 atoms, 3×3×3 k-mesh, bands at 3 k-points): 2.5 min on 16 vCPUs (AMD EPYC).", "Together these used 65 vCPU-minutes."]}}